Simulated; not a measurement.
{"formula": "Ca3Al2N4", "space_group": "Pnnm", "property": "effective masses", "method": {"name": "r²SCAN without spin–orbit coupling or phonons, as the bare bands' conductivity masses, averaged over each edge's carriers at 300 K", "program": "The DFT code and BoltzTraP2 26.3.1", "known_error": "In our tests against HSE06 with spin–orbit coupling, r²SCAN's mean masses were 8% off for the electrons of 12 semiconductors and 13% off for the holes of nine, which were mostly too light."}, "notes": ["A carrier's mass is the harmonic mean over directions.", "The distance to the next band is the least at one k-point, among the states within 0.1 eV of the edge.", "Coordinates of k are in the reciprocal axes of the conventional cell.", "The remaining notes are on the crystal's structure and ground state.", "The gap in r²SCAN is typically 20 to 30% too narrow, by our tests."], "structure": {"cell": {"a": 5.841, "b": 12.807, "c": 3.258}, "sites": [["Ca", "2a", 0, 0, 0], ["Ca", "4g", 0.2843, 0.2004, 0], ["Al", "4g", 0.1136, 0.4186, 0], ["N", "4g", 0.2126, 0.5599, 0], ["N", "4g", 0.2979, 0.8435, 0]], "relaxed_in": "r²SCAN", "starting_structure": "a calculated one from the Alexandria database"}, "values": {"electron_mass_mₑ": 0.4, "electron_masses_by_direction_mₑ": {"along a": 0.25, "along c": 0.52, "along b": 0.68}, "electron_density_of_states_mass_mₑ": 0.42, "effective_density_of_conduction_states_at_300_K_per_cm3": 6.9e+18, "conduction_bottom_at": "Γ", "distance_to_the_next_conduction_band_eV": 0.17, "hole_mass_mₑ": 1.2, "hole_masses_by_direction_mₑ": {"along c": 0.49, "along a": 2.2, "along b": 13}, "hole_density_of_states_mass_mₑ": 2.9, "effective_density_of_valence_states_at_300_K_per_cm3": 1.2e+20, "valence_top_at": "near k = (0.4, 0, 0)", "distance_to_the_next_valence_band_eV": 0.0}, "ground_state": {"method": "r²SCAN", "program": "dft", "energy_above_hull_meV_per_atom": 33, "magnetic_order": "none"}, "notes_on_the_results": {"notes": ["The remaining notes are on the crystal's structure and ground state.", "The crystal lies 33 meV per atom above another structure of this formula, a measured one (COD 4321678) in space group P2_12_12_1."]}, "run_times": {"this_property": ["r²SCAN single point with band energies, 5 runs (18 atoms, 40 k-points): from 8 s (bands at 56 k-points) to 27 s (bands at 320 k-points) on 16 vCPUs, summing to 85 s.", "r²SCAN single point with band energies, 2 runs (18 atoms, 40 k-points): 11 s (bands at 1 k-point) and 18 s (bands at 33 k-points) on 4 vCPUs (Intel Xeon).", "BoltzTraP2, band interpolation and Boltzmann transport (18 atoms, 4 bands, 462 irreducible k-points): 17 s on 4 vCPUs (AMD EPYC).", "Together these used 26 vCPU-minutes."]}}